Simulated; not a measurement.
{"formula": "NaCl", "space_group": "Fm-3m", "property": "the electronic and static permittivities, Born charges and optical vibrations at Γ", "method": {"name": "the dielectric response, starting from the crystal as relaxed in r²SCANh", "program": "our DFT code", "run_in": "r²SCANh", "as_run": ["Our DFT code calculated the response to a field and the vibrations at Γ by perturbation theory in r²SCANh, for the relaxed crystal."], "by_quantity": ["birefringence: r²SCANh, of the electrons alone, at long wavelengths; in size", "refractive index: r²SCANh, of the electrons alone, at long wavelengths"], "in_general": "Perturbation theory gives the electronic permittivity and, except in most magnets, the Born charges. Where it can't take the ground state's functional, another stands in. Harmonic vibrations give the ions' part. Against measurements, r²SCAN's electronic permittivity was typically 5% off (HSE06's 2%), at worst 31% high or 66% low, and the top frequency 3%. Across 120 crystals, r²SCAN's static permittivity was typically 4% off below 20, and 21% above. Our DFT code gives the electrons' response and force constants. A repeat uses VASP. Our own scripts take slopes where runs give only forces or Berry phases, impose symmetry and sum rules, find the modes, and apply Gonze and Lee's formulas."}, "notes": ["Our DFT code calculated the response to a field and the vibrations at Γ by perturbation theory in r²SCANh, for the relaxed crystal."], "values": {"electronic_permittivity": 2.38, "static_permittivity": 5.5, "refractive_index": 1.542, "birefringence": 0, "lowest_optical_vibration_at_Γ_in_cm⁻¹": 173, "highest_vibration_at_Γ_without_the_longitudinal_shift_in_cm⁻¹": 173, "highest_vibration_at_Γ_with_the_longitudinal_shift_in_cm⁻¹": 263}, "structure": {"cell": {"a": 5.606}, "sites": [["Na", "4a", 0, 0, 0], ["Cl", "4b", 0.5, 0.5, 0.5]], "relaxed_in": "r²SCANh", "starting_structure": "a measured one from the Crystallography Open Database"}, "notes_on_the_results": {"notes": ["Electronic permittivity ε∞, with the ions held: 2.38. Well below the gap and above the vibrations, the mean gives a refractive index of 1.542.", "Born charges in e, as means over directions: Na +1.08, Cl −1.08.", "Static permittivity, with the ions free and the cell held: 5.51. The ions' part comes from the vibration at 173 cm⁻¹, whose kinetic energy is 61% Na and 39% Cl.", "Optical vibrations at Γ, without the longitudinal shift, in cm⁻¹: 173* (×3). Those marked * are infrared-active. With the field that a long polar wave brings, the highest frequency in any direction is 263 cm⁻¹."]}, "run_times": {"this_calculation": ["Our DFT code, r²SCANh DFPT Γ-point phonons with their ground state (2 atoms, 6×6×6 k-mesh): 12 s on 16 vCPUs (Intel Xeon).", "Our DFT code, r²SCANh single point (2 atoms, 4×4×4 k-mesh): 2 s on 16 vCPUs (Intel Xeon).", "Our DFT code, r²SCANh DFPT permittivity and Born charges with their ground state (2 atoms, 4×4×4 k-mesh): 4 s on 16 vCPUs (Intel Xeon).", "Together these used 4.8 vCPU-minutes."]}}